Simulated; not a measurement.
{"film": "amorphous In–Sb oxide (In:Sb = 5:1)", "defect": "one added H", "series": "Added H atoms in amorphous In–Sb oxide (In:Sb = 5:1), from site to site", "method": "Plane-wave PAW DFT in our DFT code, at the one k-point (¼, ¼, ¼) and at the film's own fixed lattice. r²SCAN found the structures, with the middle of a smooth cutoff at 330 eV in the searches and then at 540 eV. HSE06, DD-PBE0 and HISS are single points at those structures, at 510 eV. DD-PBE0 has 1/ε∞ = 0.25 of exact exchange, by the film's calculated ε∞, and HISS is a double range-separated hybrid. An even number of electrons was relaxed without spin, and then tested for a lower magnetic state in r²SCAN, but in the hybrids only at saddles with a narrow gap. \"HSE06, relaxed\" is no single point, but has each structure converged again in HSE06. At each charge DFT relaxed starting structures about the site, and for a full shell that stayed there a learned potential proposed more. The lowest form at the site was taken, which needn't be the lowest in the cell. Where hops were searched, it then settled, step by step, into any lower minimum that it reaches with its electrons kept, either over less than 0.2 eV or, if that minimum is no hop away, by a way no higher than its lowest hop. Values are for the settled form unless they say otherwise. H was searched throughout one sphere, of radius 3.5 Å about an O, so its forms lie at different places. At +1 it's a hydroxyl. At −1 it was searched as H⁻ on metal, and separately as a hydroxyl beside two electrons that metals trap within 4.2 Å of the H, and a level takes the lower of those in each method unless it says otherwise. That second search mostly began by drawing two metals together as the O between them made way, or by making room for a lone pair on any Sn, Sb or Ge. It had no learned potential, hops or settling, so how fast its form arises is unknown, and charge 0 wasn't started from it. A hop moves an O or H by over 1.5 Å to another site, or changes what an H is bonded to. It keeps any trapped electrons at every minimum and saddle on its way, and in r²SCAN has a barrier back of at least 0.15 eV. Its barrier is r²SCAN's highest saddle over the start, with no zero-point energy or correction for images. Where it has several, those within 0.1 eV of that one were tested too, and some lower ones, as where its prefactor is large. Its rate adds the waiting time over any of them that lengthens the wait by a quarter or more in some method. An untested one may still be the slowest. A rate is along that one way, and counts no time in any minimum but the start. A hop's end may fall further. A single hop may be undone, so these aren't the activation energies of diffusion. Climbing-image nudged elastic bands (NEBs) ran towards the likeliest neighbouring minima. A saddle was sought at each hump, and any that converged was relaxed down both sides, until saddles, or NEBs with no hump, joined the two ends, or a few rounds had run. The lowest hops found are given, with each sort of end in turn. Rates are from harmonic transition-state theory with quantum modes and no thermal expansion, times Skodje and Truhlar's tunnelling factor for a parabolic barrier. A prefactor is one saddle's rate divided by exp(−barrier/kT), so it includes the zero-point energy, which the barrier leaves out. Every method's rate has r²SCAN's prefactor, in which any other mode within 15 cm⁻¹ of zero counts as 15. The modes are the whole cell's, at the lower cutoff. Structures and charges are r²SCAN's. A metal counts as bonded to O and to H within 2.65 and 2.45 Å for In and 2.55 and 2.25 Å for Sb. A bond to O is broken or made if it passes that by 0.15 Å on both sides. Coordinates are in Å from the O, the vacant site, the H or the middle of two H.", "film's_making": "The film is modelled by 6 cubic and periodic cells of 160 atoms, with no surface and no hydrogen of their own. They're fully oxidised (In at +3, Sb at +5), so no cation dopes them, and they have no carriers. A learned potential cooled each from a melt, at 30 K/ps from 1,900 to 700 K, at no pressure. Its cations began mixed at random, and cells so small can't show whether they would separate. 4 more of this film's cells were dropped for an O–O bond. r²SCAN relaxed the cells to zero pressure, though a cube keeps a shear stress, mostly of 1 to 2 GPa, and aged them: it put a vacancy (neutral, and +2) or a proton at each O, or a hydride beside each metal atom, relaxed, undid that and relaxed again, and kept forms that were over 0.04 eV lower with no O–O or metal–metal bond. A wider search can still find lower ones. A sputtered or ALD film isn't made so, and its structure may differ.", "known_errors": "A random sample of defects was repeated, across some tens of amorphous oxides of In or Sn with various other cations. At the same structures, 55 r²SCAN barriers differed in VASP by 0.04 eV (root mean square; 5% of their mean). Against the RPA at the same structures, 227 barriers differed by 14% of their mean in r²SCAN, 8% in HSE06, 7% in DD-PBE0 and 18% in HISS (root mean squares). On average r²SCAN's were 7% lower, and HISS's 7% higher. The following tests are of the same methods in amorphous In–Ga–Zn oxides, and not in this film. At 34 sites r²SCAN's search was repeated with twice the effort and another seed. Of their 50 lowest barriers, 37 stayed within 0.05 eV. The rest moved by a median of 24%, and three several-fold, mostly as the defect began in another form. At the full cutoff and with opposite finite differences, 12 hops' r²SCAN prefactors moved by 0.08 of a decade (root mean square; 20%), but the harmonic approximation itself wasn't tested. Converged again in cells eight times as large, in r²SCAN at the lower cutoff, 61 barriers moved by 0.10 eV (root mean square; 12% of their mean), and most where the defect rearranges the film widely. Nine more had saddles whose filled level lay over r²SCAN's conduction edge or within 0.3 eV of it, and at least four of those ionised. Even with their electrons kept at the defect, the nine fell by 25% on average (17% in HSE06 at those structures), and two by over 75%. ", "lab_check": "Nothing that this method gives for defects in this film has been checked against measurements. Against six measured amorphous oxides with Sn or Mg, HSE06's gaps were on average 31% too narrow, and HISS's and DD-PBE0's 12 and 15% off (root mean squares). What follows is of the same method in oxides of In, Ga and Zn alone. We found no measurement of single hops in a film, or of H⁻'s, so only H⁺'s long-range diffusion was tested. For H⁺ in crystalline In₂O₃, HSE06's diffusivity at 450 °C was 6 times the measured one, within our bar of 30 times, but its activation energy was 44% (0.21 eV) too high, which misses our bar of 25%. In amorphous InGaZnO₄, HSE06's diffusivity (a geometric mean of eight cells) was off from four measured ones by a factor of 12 (from the logarithms' root mean square), within the bar of 30, being about 12 times too low at 100 °C and 19 times too high at 400. Its activation energy was 54% (0.44 eV) over the slope through those four, which misses the bar of 25%, and the other methods' were 46 to 68% over. The search was widened after the first comparison, in which HSE06 had a factor of 14 and 61%. The four are from one study, by way of a later paper's figure, of films rich in H whose ratio we took to be 1:1:1, and don't lie on one line: deuterium's slope up to 200 °C is 0.89 eV, and H's from 300 °C is 1.29. In crystalline ZnO, where we set no bar as measured slopes disagree, HSE06's diffusivity at 300 °C was about 85 times two measured ones, which traps may lower. Models of films' anneals and transistors' drift that were built on like calculations have missed their tests against measurements.", "cell": {"atoms": "In50 Sb10 O100", "side_Å": 12.76, "film's_density_g/cm³": 6.74}, "site": "cell 4, site 91, an O that was chosen at random, apart from its cell's others", "charges": [{"charge": "+1", "start": {"hydrogen_is": "a hydroxyl", "hydrogen": [{"nearest_O_Å": 0.991, "next_O_Å": 1.79, "between_those_O_Å": 2.77, "nearest_O's_metals": "In at 2.09 Å (5 O), Sb at 2.13 Å (6 O)", "Bader_charge_e": 0.63}]}, "search": "14 relaxations at neighbouring places, 26 NEBs and 27 saddles", "hops": [{"hop": "the proton moves to another O", "saddles_on_the_way": 1, "H_moves_Å": [2.88], "film's_change": {"furthest_move": "O by 0.28 Å"}, "saddle": {"its_unstable_mode_moves_most": "H", "hydrogen": [{"nearest_O_Å": 1.171, "next_O_Å": 1.3, "between_those_O_Å": 2.47, "nearest_O's_metals": "In at 2.05 Å (5 O), Sb at 2.10 Å (6 O)", "Bader_charge_e": 0.6}], "atoms_within_3.5_Å_of_the_moving_H_xyz": "H 0.00 0.00 0.00; O -0.94 0.00 0.70; O 1.03 -0.06 -0.80; In 0.78 -2.19 -0.45; O -1.11 -1.80 -1.33; In -1.30 2.01 0.91; In 0.43 1.39 -2.23; Sb -2.29 -1.53 0.21; O -0.75 2.75 -1.11; O -1.06 -2.57 1.38; O 2.20 1.74 1.50; O -3.11 -0.03 -0.84; O 2.48 -2.00 0.77; In 3.12 -0.13 1.36; O 0.57 -1.30 3.14", "imaginary_wavenumber_cm⁻¹": 804}, "end": {"hydrogen_is": "a hydroxyl", "hydrogen": [{"nearest_O_Å": 0.98, "next_O_Å": 2.0, "between_those_O_Å": 2.97, "nearest_O's_metals": "In at 2.20 Å (6 O), In at 2.28 Å (6 O), In at 2.39 Å (6 O)", "Bader_charge_e": 0.59}]}, "end_over_the_start_eV": {"r²SCAN": 0.29, "HSE06": 0.33, "DD-PBE0": 0.33, "HISS": 0.38, "HSE06, relaxed": 0.31}, "barrier_eV": {"r²SCAN": 0.78, "HSE06": 0.82, "DD-PBE0": 0.82, "HISS": 0.9, "HSE06, relaxed": 0.83}, "barrier's_range_across_methods": {"eV": 0.12, "percent_of_their_mean": 14}, "zero-point_change_eV": -0.13, "rates": {"100 °C": {"prefactor_THz": 1400.0, "log10_of_the_rate_per_second": {"r²SCAN": 4.6, "HSE06": 4.1, "DD-PBE0": 4.0, "HISS": 3.0, "HSE06, relaxed": 4.0}, "range_in_decades": 1.6, "H's_rate_over_D's": 4.1}, "250 °C": {"prefactor_THz": 410.0, "log10_of_the_rate_per_second": {"r²SCAN": 7.1, "HSE06": 6.7, "DD-PBE0": 6.7, "HISS": 5.9, "HSE06, relaxed": 6.6}, "range_in_decades": 1.2, "H's_rate_over_D's": 2.7}, "400 °C": {"prefactor_THz": 220.0, "log10_of_the_rate_per_second": {"r²SCAN": 8.5, "HSE06": 8.2, "DD-PBE0": 8.2, "HISS": 7.6, "HSE06, relaxed": 8.2}, "range_in_decades": 0.9, "H's_rate_over_D's": 2.2}}}, {"hop": "the proton moves to another O", "saddles_on_the_way": 2, "H_moves_Å": [2.44], "film's_change": {"furthest_move": "In by 0.88 Å", "move_over_0.5_Å": "5 In and 4 O", "bonds_broken": "8 In–O", "bonds_made": "9 In–O and 1 Sb–O"}, "saddle": {"its_unstable_mode_moves_most": "H", "hydrogen": [{"nearest_O_Å": 1.158, "next_O_Å": 1.28, "between_those_O_Å": 2.36, "nearest_O's_metals": "In at 2.17 Å (4 O), In at 2.25 Å (5 O), In at 2.30 Å (5 O)", "Bader_charge_e": 0.61}], "atoms_within_3.5_Å_of_the_moving_H_xyz": "H 0.00 0.00 0.00; O -0.45 1.01 -0.33; O -0.09 -1.13 0.59; In -2.18 -0.50 -0.14; In 0.26 1.86 1.53; O 1.14 -0.61 -2.30; O 2.07 1.53 0.59; In 0.84 1.43 -2.14; Sb 1.02 -2.71 0.36; O 2.59 -1.63 0.13; O -1.85 -1.91 -1.58; O -0.19 0.70 3.19; O -2.85 -0.18 1.73; Sb -0.32 -1.93 -2.77", "imaginary_wavenumber_cm⁻¹": 634}, "end": {"hydrogen_is": "a hydroxyl", "hydrogen": [{"nearest_O_Å": 1.032, "next_O_Å": 1.49, "between_those_O_Å": 2.51, "nearest_O's_metals": "In at 2.18 Å (4 O), In at 2.28 Å (5 O), In at 2.33 Å (6 O)", "Bader_charge_e": 0.63}]}, "end_over_the_start_eV": {"r²SCAN": 0.49, "HSE06": 0.39, "DD-PBE0": 0.41, "HISS": 0.44, "HSE06, relaxed": 0.41}, "barrier_eV": {"r²SCAN": 0.94, "HSE06": 0.95, "DD-PBE0": 0.96, "HISS": 1.06, "HSE06, relaxed": 0.95}, "barrier's_range_across_methods": {"eV": 0.12, "percent_of_their_mean": 12}, "zero-point_change_eV": -0.13, "rates": {"100 °C": {"prefactor_THz": 7900.0, "log10_of_the_rate_per_second": {"r²SCAN": 3.1, "HSE06": 3.0, "DD-PBE0": 2.9, "HISS": 1.6, "HSE06, relaxed": 3.1}, "range_in_decades": 1.6, "H's_rate_over_D's": 3.5}, "250 °C": {"prefactor_THz": 2800.0, "log10_of_the_rate_per_second": {"r²SCAN": 6.4, "HSE06": 6.3, "DD-PBE0": 6.2, "HISS": 5.2, "HSE06, relaxed": 6.3}, "range_in_decades": 1.1, "H's_rate_over_D's": 2.5}, "400 °C": {"prefactor_THz": 1700.0, "log10_of_the_rate_per_second": {"r²SCAN": 8.1, "HSE06": 8.1, "DD-PBE0": 8.0, "HISS": 7.3, "HSE06, relaxed": 8.1}, "range_in_decades": 0.9, "H's_rate_over_D's": 2.1}}, "notes": ["Its prefactor is unusually large, as the modes are much softer at the saddle. The harmonic rate may be too high, or another of its saddles may limit it."]}, {"hop": "the proton moves to another O", "saddles_on_the_way": 1, "H_moves_Å": [1.71], "film's_change": {"furthest_move": "In by 0.44 Å"}, "saddle": {"its_unstable_mode_moves_most": "H", "hydrogen": [{"nearest_O_Å": 1.272, "next_O_Å": 1.3, "between_those_O_Å": 2.55, "nearest_O's_metals": "In at 2.05 Å (6 O), Sb at 2.13 Å (6 O)", "Bader_charge_e": 0.61}], "atoms_within_3.5_Å_of_the_moving_H_xyz": "H 0.00 0.00 0.00; O -0.48 -0.52 -1.06; O 0.48 0.83 0.87; In -0.90 1.37 -1.74; O 1.18 -1.98 0.91; O -2.19 1.36 0.17; O -1.48 -1.39 1.64; In 1.94 -0.38 1.97; In -1.19 1.63 1.99; O 2.79 1.07 -0.91; Sb -0.44 -2.99 1.14; O 0.30 3.07 -1.00; In 1.88 2.61 0.38; Sb -1.65 -2.06 -1.96; O -0.49 -3.19 -0.84; In -3.27 -0.44 0.59", "imaginary_wavenumber_cm⁻¹": 1460}, "end": {"hydrogen_is": "a hydroxyl", "hydrogen": [{"nearest_O_Å": 0.981, "next_O_Å": 2.22, "between_those_O_Å": 3.17, "nearest_O's_metals": "In at 2.18 Å (4 O), In at 2.32 Å (5 O), In at 2.32 Å (6 O)", "Bader_charge_e": 0.61}]}, "end_over_the_start_eV": {"r²SCAN": 0.43, "HSE06": 0.54, "DD-PBE0": 0.54, "HISS": 0.68, "HSE06, relaxed": 0.51}, "barrier_eV": {"r²SCAN": 1.09, "HSE06": 1.25, "DD-PBE0": 1.25, "HISS": 1.46, "HSE06, relaxed": 1.24}, "barrier's_range_across_methods": {"eV": 0.37, "percent_of_their_mean": 29}, "zero-point_change_eV": -0.16, "rates": {"100 °C": {"prefactor_THz": 2800.0, "log10_of_the_rate_per_second": {"r²SCAN": 0.7, "HSE06": -1.4, "DD-PBE0": -1.5, "HISS": -4.2, "HSE06, relaxed": -1.2}, "range_in_decades": 5.0, "H's_rate_over_D's": 12.1}, "250 °C": {"prefactor_THz": 270.0, "log10_of_the_rate_per_second": {"r²SCAN": 3.9, "HSE06": 2.4, "DD-PBE0": 2.4, "HISS": 0.4, "HSE06, relaxed": 2.5}, "range_in_decades": 3.5, "H's_rate_over_D's": 4.1}, "400 °C": {"prefactor_THz": 100.0, "log10_of_the_rate_per_second": {"r²SCAN": 5.9, "HSE06": 4.7, "DD-PBE0": 4.6, "HISS": 3.1, "HSE06, relaxed": 4.8}, "range_in_decades": 2.7, "H's_rate_over_D's": 2.8}}}]}, {"charge": "−1", "start": {"hydrogen_is": "H on metal", "hydrogen": [{"nearest_O_Å": 2.417, "its_metals": "Sb at 1.78 Å (5 O), In at 2.11 Å (5 O)", "Bader_charge_e": -0.42}]}, "search": "22 relaxations at neighbouring places, 17 NEBs and 20 saddles", "ionising": "It can give electrons to the conduction band, as it becomes a hydroxyl. In r²SCAN the lowest such way found has its top 0.83 eV over the start. That is only an upper bound, and has no rate, since the band lies well over its true edge at this k-point.", "hops": [{"hop": "from H on metal to a hydroxyl", "saddles_on_the_way": 2, "H_moves_Å": [2.28], "film's_change": {"furthest_move": "O by 0.99 Å", "move_over_0.5_Å": "4 O, 5 In and 1 Sb", "bonds_broken": "6 In–O and 1 Sb–O", "bonds_made": "7 In–O"}, "saddle": {"its_unstable_mode_moves_most": "H", "hydrogen": [{"nearest_O_Å": 1.533, "its_metals": "Sb at 1.80 Å (4 O)", "Bader_charge_e": 0.01}], "atoms_within_3.5_Å_of_the_moving_H_xyz": "H 0.00 0.00 0.00; O 0.11 -0.41 1.47; Sb -1.08 -0.28 -1.42; O -0.10 -2.38 -0.19; O -2.28 -0.71 0.14; O 0.47 2.39 -0.14; O 2.48 -0.43 -0.44; In -0.01 1.57 2.03; In 1.76 1.27 -1.44; Sb -1.37 -1.99 1.29; In 1.76 -2.00 0.65; O 0.24 0.54 -2.86; O -2.29 1.01 -2.21; O -1.17 -1.81 -2.62", "imaginary_wavenumber_cm⁻¹": 832}, "end": {"hydrogen_is": "a hydroxyl", "hydrogen": [{"nearest_O_Å": 0.978, "next_O_Å": 2.01, "between_those_O_Å": 2.97, "nearest_O's_metals": "In at 2.05 Å (6 O), Sb at 2.27 Å (6 O)", "Bader_charge_e": 0.58}], "trapped_electrons": {"of_the_highest_filled_level": "Sb with 4 O has 22% (and gains 0.93 e)"}}, "end_over_the_start_eV": {"r²SCAN": -0.74, "HSE06": -0.66, "DD-PBE0": -0.66, "HISS": -0.33}, "barrier_eV": {"r²SCAN": 0.46, "HSE06": 0.54, "DD-PBE0": 0.55, "HISS": 0.81, "HSE06, relaxed": 0.54}, "barrier's_range_across_methods": {"eV": 0.35, "percent_of_their_mean": 60}, "zero-point_change_eV": -0.09, "rates": {"100 °C": {"prefactor_THz": 680.0, "log10_of_the_rate_per_second": {"r²SCAN": 8.7, "HSE06": 7.5, "DD-PBE0": 7.4, "HISS": 3.9, "HSE06, relaxed": 7.6}, "range_in_decades": 4.7, "H's_rate_over_D's": 1.9}, "250 °C": {"prefactor_THz": 350.0, "log10_of_the_rate_per_second": {"r²SCAN": 10.1, "HSE06": 9.3, "DD-PBE0": 9.3, "HISS": 6.8, "HSE06, relaxed": 9.4}, "range_in_decades": 3.4, "H's_rate_over_D's": 1.6}, "400 °C": {"prefactor_THz": 260.0, "log10_of_the_rate_per_second": {"r²SCAN": 11.0, "HSE06": 10.3, "DD-PBE0": 10.3, "HISS": 8.4, "HSE06, relaxed": 10.4}, "range_in_decades": 2.6, "H's_rate_over_D's": 1.5}}, "notes": ["At the end, in r²SCAN, the highest filled level lies over the conduction edge or within 0.3 eV of it, so in a larger cell the band may take its electrons.", "At the end, relaxing in HSE06 led to another structure, with a move of 1.0 Å, so that has no value."]}, {"hop": "H moves among the metals", "saddles_on_the_way": 1, "H_moves_Å": [2.56], "film's_change": {"furthest_move": "O by 1.36 Å", "move_over_0.5_Å": "4 O and 2 In", "bonds_broken": "5 In–O", "bonds_made": "5 In–O"}, "saddle": {"its_unstable_mode_moves_most": "H", "hydrogen": [{"nearest_O_Å": 2.359, "its_metals": "In at 1.77 Å (5 O)", "Bader_charge_e": -0.38}], "atoms_within_3.5_Å_of_the_moving_H_xyz": "H 0.00 0.00 0.00; In 0.33 1.39 1.05; O -2.12 0.38 -0.97; O -0.35 -1.90 -1.63; In 1.39 -0.61 -2.08; O 2.33 1.31 0.04; O 1.28 -0.06 2.43; In -1.04 -2.66 0.16; O -1.37 -1.72 2.06; O 0.47 3.01 -0.50; O 0.90 -2.91 1.07; In 3.00 -0.25 1.17; O 2.83 -1.39 -0.77; O -0.02 0.35 -3.30; Sb -3.47 -0.19 0.35; In 0.48 -1.92 2.88", "imaginary_wavenumber_cm⁻¹": 73}, "end": {"hydrogen_is": "H on metal", "hydrogen": [{"nearest_O_Å": 2.401, "its_metals": "In at 1.83 Å (5 O), In at 1.93 Å (6 O)", "Bader_charge_e": -0.42}]}, "end_over_the_start_eV": {"r²SCAN": 0.23, "HSE06": 0.2, "DD-PBE0": 0.2, "HISS": 0.19}, "barrier_eV": {"r²SCAN": 0.46, "HSE06": 0.48, "DD-PBE0": 0.47, "HISS": 0.51, "HSE06, relaxed": 0.46}, "barrier's_range_across_methods": {"eV": 0.05, "percent_of_their_mean": 10}, "zero-point_change_eV": -0.03, "rates": {"100 °C": {"prefactor_THz": 1.1, "log10_of_the_rate_per_second": {"r²SCAN": 5.7, "HSE06": 5.6, "DD-PBE0": 5.7, "HISS": 5.1, "HSE06, relaxed": 5.8}, "range_in_decades": 0.7, "H's_rate_over_D's": 1.2}, "250 °C": {"prefactor_THz": 0.89, "log10_of_the_rate_per_second": {"r²SCAN": 7.5, "HSE06": 7.3, "DD-PBE0": 7.4, "HISS": 7.0, "HSE06, relaxed": 7.5}, "range_in_decades": 0.5, "H's_rate_over_D's": 1.1}, "400 °C": {"prefactor_THz": 0.82, "log10_of_the_rate_per_second": {"r²SCAN": 8.4, "HSE06": 8.3, "DD-PBE0": 8.4, "HISS": 8.1, "HSE06, relaxed": 8.5}, "range_in_decades": 0.4, "H's_rate_over_D's": 1.1}}, "notes": ["At the end, relaxing in HSE06 led to another structure, with a move of 0.8 Å, so that has no value."]}]}], "note_on_the_runs": "A run of rough relaxations has up to four, with the time of all and the steps of the longest.", "run_times": ["rough r²SCAN relaxations of a search, in our DFT code, 10 runs (161 atoms): 171 to 3,876 s each on 4 vCPUs (AMD EPYC, Intel Xeon).", "rough r²SCAN bands, with their saddles and descents, in our DFT code, 43 runs (161 atoms): 174 to 5,455 s each on 4 vCPUs (AMD EPYC, AMD EPYC 9755, Intel Xeon).", "r²SCAN saddle search and single point, in our DFT code, 6 runs (161 atoms): 171 to 270 s each on 8 vCPUs (AMD EPYC, Intel Xeon).", "single points in HSE06, DD-PBE0, HISS, with the search for lower states, in our DFT code, 10 runs (161 atoms): 37 to 54 s each on one H100.", "HSE06 saddle search and single point, in our DFT code, 5 runs (161 atoms): 29 to 42 s each on one H100.", "r²SCAN relaxation and single point, in our DFT code, 5 runs (161 atoms): 154 to 247 s each on 8 vCPUs (AMD EPYC, Intel Xeon).", "HSE06 relaxation and single point, in our DFT code, 5 runs (161 atoms): 24 to 35 s each on one H100.", "the whole cell's rough r²SCAN force constants, by finite differences, in our DFT code, 7 runs (161 atoms): 165 to 215 s each on one H100."]}